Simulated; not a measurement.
{"formula": "C34H28CaN2O8P2", "space_group": "C2", "property": "orbital make-up of the electronic states", "method": {"name": "r²SCAN+rVV10, with Löwdin's projections of the states", "program": "our DFT code", "known_error": "In our tests on 61 crystals, our DFT code and VASP agreed within 0.05 eV on a centre and 1 point on a share nine times in ten, but another choice of orbitals often changes a share by 10 to 60% of itself, and typically moves a centre by 0.1 eV, or by 0.3 for an early metal's d and 0.7 for a metal's p."}, "notes": ["Our DFT code projects the states on free atoms' orbitals, made orthogonal by Löwdin's method, and our own script averages over energy, so counts and shares are approximate.", "A shell's centre is the mean energy of the middle 80% of its filled states, over all its element's atoms, and its marks are the means around their 10% and 90% points. Its count includes its share of the bonds, so a formally empty shell has one too.", "Energies are from the valence-band top, and states are counted down to −12 eV. A shell may have gaps between its marks, so its centre is a mean and needn't be a level. Weight in a distant band can pull a mark far out, and the centre too.", "The shares of the highest filled and the lowest empty state are means over any states that are degenerate with them. Those within 0.3 eV can differ, since a flatter band nearby can outweigh that state.", "The rest of the states lies in shells that aren't named, such as most elements' outer s, or in no orbital, as between the atoms. Most metals' empty p shells aren't projected on, so their neighbours' counts and shares take in part of that weight.", "The empty d shell of Ca is projected on for the shares, and not for the counts.", "The d shell of Ca is wide enough to take in part of the neighbours' states, so its weight in the filled states can be too high.", "The remaining notes are on the crystal's structure and ground state.", "The gap in r²SCAN+rVV10 is typically 20 to 30% too narrow, by our tests."], "caution": "Some of these results are doubtful; see the notes after them.", "values": {"filled_shells": {"C 2p": {"electrons_per_atom": 2.8, "centre_eV": -4.66, "lower_mark_eV": -9.4, "upper_mark_eV": -0.8}, "P 3p": {"electrons_per_atom": 1.1, "centre_eV": -5.79, "lower_mark_eV": -10.1, "upper_mark_eV": -2.4}, "O 2p": {"electrons_per_atom": 4.9, "centre_eV": -3.62, "lower_mark_eV": -8.0, "upper_mark_eV": -1.1}, "N 2p": {"electrons_per_atom": 3.6, "centre_eV": -3.95, "lower_mark_eV": -9.7, "upper_mark_eV": -1.4}, "H 1s": {"electrons_per_atom": 0.7, "centre_eV": -5.71, "lower_mark_eV": -9.7, "upper_mark_eV": -3.0}}, "shares_within_0.3_eV_of_the_valence_band_top_percent": {"C 2p": 81, "O 2p": 18, "the rest": 1}, "shares_within_0.3_eV_of_the_conduction_band_bottom_percent": {"C 2p": 69, "N 2p": 26, "Ca 3d": 1, "the rest": 4}, "shares_of_the_highest_filled_state_percent": {"C 2p": 78, "O 2p": 20, "the rest": 1}, "shares_of_the_lowest_empty_state_percent": {"C 2p": 69, "N 2p": 26, "Ca 3d": 1, "the rest": 4}}, "structure": {"cell": {"a": 23.78, "b": 5.708, "c": 12.047, "beta": 112.24}, "sites": [["Ca", "2a", 0, -0.0016, 0], ["C", "4c", 0.0003, 0.9482, 0.5612], ["C", "4c", 0.0218, 0.1382, 0.2828], ["C", "4c", 0.0225, 0.1404, 0.398], ["C", "4c", 0.0237, 0.7619, 0.6401], ["C", "4c", 0.0241, 0.7771, 0.7553], ["C", "4c", 0.144, 0.7388, 0.432], ["C", "4c", 0.1472, 0.2588, 0.9186], ["C", "4c", 0.1453, 0.7392, 0.3176], ["C", "4c", 0.1507, 0.2442, 0.8061], ["C", "4c", 0.1705, 0.4561, 0.9887], ["C", "4c", 0.1695, 0.9246, 0.5091], ["C", "4c", 0.1717, 0.9231, 0.279], ["C", "4c", 0.178, 0.4224, 0.7652], ["C", "4c", 0.1966, 0.1092, 0.4725], ["C", "4c", 0.1973, 0.1069, 0.3576], ["C", "4c", 0.1975, 0.636, 0.9491], ["C", "4c", 0.2016, 0.6174, 0.8373], ["P", "4c", 0.1023, 0.5119, 0.1072], ["O", "4c", 0.068, 0.2887, 0.0776], ["O", "4c", 0.0753, 0.728, 0.0386], ["O", "4c", 0.1198, 0.5461, 0.2483], ["O", "4c", 0.1689, 0.4745, 0.1026], ["N", "4c", 0.0015, 0.961, 0.7936], ["H", "4c", 0.0424, 0.2871, 0.457], ["H", "4c", 0.0413, 0.2811, 0.25], ["H", "4c", 0.0433, 0.6101, 0.6143], ["H", "4c", 0.0437, 0.6392, 0.8206], ["H", "4c", 0.127, 0.1195, 0.9523], ["H", "4c", 0.1233, 0.5915, 0.4589], ["H", "4c", 0.1325, 0.0905, 0.7512], ["H", "4c", 0.1685, 0.9235, 0.5984], ["H", "4c", 0.1719, 0.9242, 0.1893], ["H", "4c", 0.1817, 0.4082, 0.6784], ["H", "4c", 0.2155, 0.7865, 1.0064], ["H", "4c", 0.2176, 0.2529, 0.5326], ["H", "4c", 0.2178, 0.2514, 0.3282], ["H", "4c", 0.2239, 0.7557, 0.8074]], "relaxed_in": "r²SCAN+rVV10", "starting_structure": "a measured one from the Crystallography Open Database"}, "ground_state": {"method": "r²SCAN+rVV10", "program": "our DFT code", "energy_above_hull_meV_per_atom": 202, "magnetic_order": "none"}, "notes_on_the_results": {"notes": ["What a shell has below the lowest energy that is counted, as in the 2s bands of N, O and F, is left out, so its count can be short. That limit may run through a band here, so the marks and centres of P 3p may depend on it.", "The remaining notes are on the crystal's structure and ground state.", "Its volume ends 5% smaller than in the measured structure from which it began. The calculation leaves out thermal and zero-point expansion."]}, "run_times": {"this_property": ["Our DFT code, r²SCAN+rVV10 single point with density of states, 2 runs (75 atoms, 75 k-points, 500-point k-mesh for the density of states): 9.7 to 10 min each on 16 vCPUs (AMD EPYC).", "Of these, the runs added for the analysis of the shells (methods run: r²SCAN+rVV10) used 2.7 vCPU-hours.", "Of these, the runs added for the analysis of the band edges (methods run: r²SCAN+rVV10) used 2.6 vCPU-hours.", "A calculation may also rest on runs that weren't added for it."]}}